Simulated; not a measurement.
{"formula": "SrRh6GeAs3", "space_group": "P-6m2", "property": "orbital make-up of the electronic states", "method": {"name": "r²SCAN, with Löwdin's projections of the states", "program": "our DFT code", "known_error": "In our tests on 61 crystals, our DFT code and VASP agreed within 0.05 eV on a centre and 1 point on a share nine times in ten, but another choice of orbitals often changes a share by 10 to 60% of itself, and typically moves a centre by 0.1 eV, or by 0.3 for an early metal's d and 0.7 for a metal's p."}, "notes": ["Our DFT code projects the states on free atoms' orbitals, made orthogonal by Löwdin's method, and our own script averages over energy, so counts and shares are approximate.", "A shell's centre is the mean energy of the middle 80% of its filled states, over all its element's atoms, and its marks are the means around their 10% and 90% points. Its count includes its share of the bonds, so a formally empty shell has one too.", "Energies are from the Fermi level, and states are counted down to −12 eV, or −17 for Ge 4s, Ge 4p, As 4s and As 4p. A shell may have gaps between its marks, so its centre is a mean and needn't be a level. Weight in a distant band can pull a mark far out, and the centre too.", "Densities of states are of both spins, and are converged to about 5%, except beside narrow peaks and in dips. Those at the Fermi level are averaged over about 0.1 eV, so beside a steep edge they take in its tail.", "The rest of the states lies in shells that aren't named, such as most elements' outer s, or in no orbital, as between the atoms. Most metals' empty p shells aren't projected on, so their neighbours' counts and shares take in part of that weight.", "The empty d shell of Sr is projected on for the shares, and not for the counts.", "The d shell of Sr is wide enough to take in part of the neighbours' states, so its weight at the Fermi level can be too high."], "structure": {"cell": {"a": 7.23, "c": 3.834}, "sites": [["Sr", "1a", 0, 0, 0], ["Rh", "3j", 0.5356, 0.4644, 0], ["Rh", "3k", 0.2023, 0.7977, 0.5], ["Ge", "1c", "1/3", "2/3", 0], ["As", "3k", 0.8086, 0.1914, 0.5]], "relaxed_in": "r²SCAN", "starting_structure": "a calculated one, made by putting other elements into a structure from the Materials Project or the Crystallography Open Database and relaxing it with the learned potential PET-OMat"}, "values": {"filled_shells": {"Rh 4d": {"electrons_per_atom": 8.4, "centre_eV": -2.82, "lower_mark_eV": -5.3, "upper_mark_eV": -1.1}, "Ge 4s": {"electrons_per_atom": 1.4, "centre_eV": -9.88, "lower_mark_eV": -10.5, "upper_mark_eV": -3.6}, "Ge 4p": {"electrons_per_atom": 2.7, "centre_eV": -4.64, "lower_mark_eV": -6.3, "upper_mark_eV": -2.0}, "As 4s": {"electrons_per_atom": 1.6, "centre_eV": -12.12, "lower_mark_eV": -13.3, "upper_mark_eV": -7.3}, "As 4p": {"electrons_per_atom": 3.5, "centre_eV": -4.63, "lower_mark_eV": -6.5, "upper_mark_eV": -1.6}}, "states_at_the_fermi_level_per_eV_per_atom": 0.44, "mean_states_per_eV_per_atom_in_ranges_from_the_fermi_level": {"−1.5 to 0 eV": 0.67, "−0.3 to 0 eV": 0.44, "0 to 0.3 eV": 0.47, "0 to 1.5 eV": 0.46}, "shares_at_the_fermi_level_percent": {"Rh 4d": 71, "As 4p": 16, "Sr 4d": 4, "Ge 4p": 3, "As 4s": 2, "Ge 4s": 1, "the rest": 4}, "states_at_the_fermi_level_per_eV_per_atom_of_its_element": {"Sr 4d": 0.19, "Rh 4d": 0.57, "Ge 4s": 0.037, "Ge 4p": 0.14, "As 4s": 0.032, "As 4p": 0.25}}, "ground_state": {"method": "r²SCAN", "program": "our DFT code", "energy_above_hull_meV_per_atom": 0, "magnetic_order": "none"}, "notes_on_the_results": {"notes": ["Within 1.5 eV of the Fermi level the density of states, per eV and atom and averaged over about 0.1 eV, is highest (1.71) at the lower end of that range. Within 1.5 eV of the Fermi level it is lowest (0.26) at +1.05 eV."]}, "run_times": {"this_property": ["Our DFT code, r²SCAN single point with density of states, 2 runs (11 atoms, 324 k-points, 2,057-point k-mesh for the density of states): 29 to 38 s each on 16 vCPUs (AMD EPYC).", "Of these, the runs added for the analysis of the shells (methods run: r²SCAN) used 7.7 vCPU-minutes.", "Of these, the runs added for the analysis of the Fermi level (methods run: r²SCAN) used 10 vCPU-minutes.", "A calculation may also rest on runs that weren't added for it."]}}